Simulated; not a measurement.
{"molecule": "Y(NH2)3", "what": "How triamidoyttrium ionises, takes up an electron and breaks into ions, in the gas", "formula": "H6N3Y", "ligands": {"NH2": "amido"}, "about": "Each species is calculated as one molecule in vacuum, in its lowest form found. Molecules are chosen to fill series, and some have never been made.", "series": ["The ions of M(NH2)3, in the gas", "The ions of YX3, in the gas", "The ions of YH₃₋ₙ(NH2)ₙ, in the gas", "The ions of YEt₃₋ₙ(NH2)ₙ, in the gas", "The ions of YBr₃₋ₙ(NH2)ₙ, in the gas", "The ions of Y(NH2)ₙ, in the gas", "The ions of Y(NH2)₃₋ₙ(NMe2)ₙ, in the gas", "The ions of Y(NH2)₃₋ₙ(OEt)ₙ, in the gas", "Ions by the loss of NH2 from M(NH2)3, in the gas", "Ions by the loss of X from YX3, in the gas", "Ions by the loss of NH2 from Y(NH2)ₙ, in the gas"], "method": {"program": "PySCF 2.15.1, with density fitting. Our own code converges most of its orbitals, by direct minimisation, moves the atoms, and does some of its sums in a faster order.", "structures": "Relaxed in ωB97X-D3(BJ) and def2-TZVP (def2-SVP on C and H past 12 atoms), with core potentials beyond Kr, and with diffuse s and p functions for an anion. Differences of its forces gave the harmonic vibrations. Hirshfeld's charges and spins rest on spherical, spin-restricted Hartree–Fock atoms in their ground configurations, with fractional fillings.", "search": "A neutral's shapes, conformers and spins were searched with the learned potential OrbMol-v2, and then with DFT. Each ion was relaxed in its likely spins, first in def2-SVP, from the neutral's structure, from forms that the potential proposed and, with up to 8 atoms, from stretched and bent ones. It's the lowest form that any start reached, even if its bonds changed. Other isomers weren't searched for, and may lie lower.", "energies": "Differences of single points on those structures, with all electrons and scalar relativity (X2C), in x2c-TZVPPall with diffuse s, p and d functions (on H, x2c-TZVPall with a diffuse s). Each electronic state is the lowest found in ωB97X-D3(BJ), and the other methods start from it. Open shells are unrestricted, and so is a singlet where that was found to lower it. The main method is ωB97M-V, whose VV10 term is added after convergence, and B2GP-PLYP is a double hybrid. Each species has the spin that is lowest in ωB97M-V, unless all three other functionals put another lower. PBE0, and r²SCAN more so, tend to spread a hole or an extra electron too widely, which makes such ions too stable. An anion counts only if it holds its electron, in ωB97M-V and at its own structure, since the energy of one that doesn't depends on the basis.", "CCSD(T)": "On BHandHLYP's determinant of the same state, in x2c-QZVPPall with diffuse s to f functions (on H, x2c-TZVPPall with diffuse s and p). The empty orbitals are cut to the natural ones with fillings over about 10⁻⁴, and MP2 adds the rest. The valence is correlated, with the outer core of groups 1 to 12 and the filled d shell of groups 13 and 14. It isn't extrapolated to a complete basis.", "shared_terms": "Every method's value includes the same spin–orbit shift, from two-component X2C with Boettger's screening, in a split-valence basis, with 30% exact and 70% non-collinear Slater exchange, whose spin part is scaled where a transition metal's spin would otherwise change. In tests that scaling itself lowered a state by up to 0.14 eV (2% of an ionisation energy), and which states had it isn't recorded. The shift can also miss much of a degenerate level's lowering, which matters most in small radicals of heavy metals. Adiabatic values and thresholds are for 0 K, with the same unscaled zero-point energies. Vertical ones have none. An affinity is positive where the anion lies below the neutral.", "neutrals_whose_search_was_refined_in_PBE0-D3(BJ)_in_dft": ["Y(NH2)3", "Y(NH2)2", "NH2"]}, "checks_against_measurements": ["On 24 measured vertical ionisation energies of transition metals' compounds (d⁰ and d¹⁰ halides and oxides, metallocenes and two carbonyls), ωB97M-V is off by a mean of 0.22 eV (2.3%), which passes the limit of 5% that was set beforehand, as do its trends. It had no case like this one, so this counts as unchecked.", "On 23 measured adiabatic ionisation energies of transition metals' compounds (small oxides, carbonyls, Cp compounds and three monofluorides), ωB97M-V is off by a mean of 0.22 eV (2.9%), which passes the limit of 5% that was set beforehand, as do its trends. It had no case like this one, so this counts as unchecked.", "On 36 measured adiabatic electron affinities of transition metals' compounds (mostly oxides and carbonyls, with only two halides), ωB97M-V is off by a mean of 0.20 eV (9.8%), which passes the limit of 12% that was set beforehand, as do its trends. It had no case like this one, so this counts as unchecked.", "On 14 measured vertical detachment energies (two thirds of them of metal halides' closed-shell anions), ωB97M-V is off by a mean of 0.13 eV (2.7%), but that is too few to judge. It gave no value for 1 more. Its mean signed error is -2.0%, and its largest is 0.22 eV. Its differences between related molecules are 17% off, and 5 of the 5 that are clearly not zero have the right sign. The other methods' mean errors are PBE0-D3(BJ) 11.1% on 14, r²SCAN-D4 15.0% on 14, B2GP-PLYP-D3(BJ) 5.4% on 14, CCSD(T) 1.2% on 14.", "On 16 measured thresholds of dissociative ionisation (of halomethanes, three hydrides and three carbonyls), ωB97M-V is off by a mean of 0.25 eV (2.1%), which passes the limit of 3% that was set beforehand, as do its trends. It had no case like this one, so this counts as unchecked.", "Vertical affinities and the other thresholds have no check of their own."], "check_of_the_search": "120 of these molecules, of up to 25 atoms, were drawn at random and calculated again from other starts, with twice the search. Of 63 main-group ones, 59 kept their ionisation energies and adiabatic affinity within 0.05 eV (about 0.5% of an ionisation energy), and in 1 a value changed by over 0.2 eV or only one search found the ion. Of 57 with a transition metal, 54 kept their ionisation energies and adiabatic affinity within 0.05 eV (about 0.5% of an ionisation energy), and in none a value changed by over 0.2 eV or only one search found the ion.", "check_in_a_second_code": "Psi4 1.11 repeated ωB97M-V's single points for 56 small molecules drawn at random, from its own first guess and with no search for the electronic state. Of 99 adiabatic ionisation energies and affinities, 88 agree within 0.02 eV (about 0.2% of an ionisation energy, or 1% of an affinity), and 9 differ by over 0.1 eV. In 8 of those Psi4's total energies are the higher, as they would be if it stopped in a higher state. The median difference is 0.3 meV. ", "ionisation": {"vertical_ionisation_energy": {"eV": {"ωB97M-V": 8.73, "PBE0-D3(BJ)": 8.08, "r²SCAN-D4": 7.74, "B2GP-PLYP-D3(BJ)": 8.48, "CCSD(T)": 8.75}, "agreement": "They agree on its sign, and span 1.01 eV (12% of ωB97M-V's).", "of_which_eV": {"spin–orbit": 0.0}}, "adiabatic_ionisation_energy": {"eV": {"ωB97M-V": 8.08, "PBE0-D3(BJ)": 7.8, "r²SCAN-D4": 7.63, "B2GP-PLYP-D3(BJ)": 8.05, "CCSD(T)": 8.16}, "agreement": "They agree on its sign, and span 0.53 eV (7% of ωB97M-V's).", "of_which_eV": {"zero-point": 0.02, "spin–orbit": 0.0}}, "the_ion's_relaxation_from_the_neutral's_structure_in_ωB97M-V_eV": -0.67, "the_orbital_that_is_emptied_in_ωB97M-V": {"percent_on": {"N 2p": 98}, "rms_radius_Å": 2.4, "without_that_electron_it_is_a": "doublet"}}, "attachment": {"adiabatic_electron_affinity": {"eV": {"ωB97M-V": 0.12, "PBE0-D3(BJ)": 0.27, "r²SCAN-D4": 0.3, "B2GP-PLYP-D3(BJ)": 0.24, "CCSD(T)": 0.32}, "agreement": "They agree on its sign, and span 0.20 eV (167% of ωB97M-V's).", "of_which_eV": {"zero-point": 0.06, "spin–orbit": 0.0}}, "anion's_vertical_detachment_energy": {"eV": {"ωB97M-V": 0.38, "PBE0-D3(BJ)": 0.55, "r²SCAN-D4": 0.54, "B2GP-PLYP-D3(BJ)": 0.51, "CCSD(T)": 0.58}, "agreement": "They agree on its sign, and span 0.20 eV (53% of ωB97M-V's).", "of_which_eV": {"spin–orbit": 0.0}}, "the_extra_electron's_orbital_in_the_relaxed_anion_in_ωB97M-V": {"percent_on": {"Y 5s": 42, "Y 4d": 15, "beyond the free atoms' filled and partly filled shells": 39}, "rms_radius_Å": 3.2, "without_that_electron_it_is_a": "singlet"}, "notes": ["At the neutral's structure, Y(NH2)3⁻ isn't bound in these calculations, so no vertical affinity is given."]}, "breaking": {"a_threshold_is": "The least energy that an electron has to bring, for two parts at rest in their lowest forms. An ion can appear later than that, since no barrier or rate of breaking is calculated, and attachment happens only at the molecule's resonances, which aren't calculated either. A negative threshold means that the step gives out energy. To break a bond into neutrals or an ion pair, an electron usually has to excite the molecule first, which can take several eV more than the energy given. Only the breaks that are listed were calculated, and another, such as one within a ligand or the loss of H2 or HX, may need less.", "breaks": [{"parts": [{"species": "Y(NH2)2", "name": "diamidoyttrium", "spins": {"Y(NH2)2": "doublet", "Y(NH2)2⁺": "singlet", "Y(NH2)2⁻": "singlet"}, "in_ωB97M-V_eV": {"adiabatic ionisation energy": 5.41, "adiabatic electron affinity": 0.76}}, {"species": "NH2", "name": "amino radical", "spins": {"NH2": "doublet", "NH2⁺": "triplet", "NH2⁻": "singlet"}, "in_ωB97M-V_eV": {"adiabatic ionisation energy": 11.11, "adiabatic electron affinity": 0.67}}], "thresholds": [{"bond dissociation energy at 0 K": "Y(NH2)3 → Y(NH2)2 + NH2", "eV": {"ωB97M-V": 4.25, "PBE0-D3(BJ)": 4.02, "r²SCAN-D4": 3.99, "B2GP-PLYP-D3(BJ)": 4.13, "CCSD(T)": 4.18}, "agreement": "They agree on its sign, and span 0.26 eV (6% of ωB97M-V's).", "of_which_eV": {"zero-point": -0.14, "spin–orbit": 0.0}}, {"dissociative ionisation": "e⁻ + Y(NH2)3 → Y(NH2)2⁺ + NH2 + 2 e⁻", "eV": {"ωB97M-V": 9.66, "PBE0-D3(BJ)": 9.49, "r²SCAN-D4": 9.39, "B2GP-PLYP-D3(BJ)": 9.64, "CCSD(T)": 9.73}, "agreement": "They agree on its sign, and span 0.34 eV (4% of ωB97M-V's).", "of_which_eV": {"zero-point": -0.1, "spin–orbit": 0.0}, "dissociation_energy_of_Y(NH2)3⁺_into_these_in_ωB97M-V_eV": 1.58}, {"dissociative ionisation": "e⁻ + Y(NH2)3 → Y(NH2)2 + NH2⁺ + 2 e⁻", "eV": {"ωB97M-V": 15.35, "PBE0-D3(BJ)": 15.11, "r²SCAN-D4": 15.07, "B2GP-PLYP-D3(BJ)": 15.21, "CCSD(T)": 15.3}, "agreement": "They agree on its sign, and span 0.28 eV (2% of ωB97M-V's).", "of_which_eV": {"zero-point": -0.2, "spin–orbit": 0.0}, "dissociation_energy_of_Y(NH2)3⁺_into_these_in_ωB97M-V_eV": 7.27}, {"dissociative attachment": "e⁻ + Y(NH2)3 → Y(NH2)2⁻ + NH2", "eV": {"ωB97M-V": 3.49, "PBE0-D3(BJ)": 3.35, "r²SCAN-D4": 3.41, "B2GP-PLYP-D3(BJ)": 3.38, "CCSD(T)": 3.25}, "agreement": "They agree on its sign, and span 0.24 eV (7% of ωB97M-V's).", "of_which_eV": {"zero-point": -0.19, "spin–orbit": 0.0}, "dissociation_energy_of_Y(NH2)3⁻_into_these_in_ωB97M-V_eV": 3.6}, {"dissociative attachment": "e⁻ + Y(NH2)3 → Y(NH2)2 + NH2⁻", "eV": {"ωB97M-V": 3.58, "PBE0-D3(BJ)": 3.48, "r²SCAN-D4": 3.46, "B2GP-PLYP-D3(BJ)": 3.48, "CCSD(T)": 3.46}, "agreement": "They agree on its sign, and span 0.12 eV (3% of ωB97M-V's).", "of_which_eV": {"zero-point": -0.15, "spin–orbit": 0.0}, "dissociation_energy_of_Y(NH2)3⁻_into_these_in_ωB97M-V_eV": 3.69}, {"ion pair": "e⁻ + Y(NH2)3 → Y(NH2)2⁺ + NH2⁻ + e⁻", "eV": {"ωB97M-V": 8.99, "PBE0-D3(BJ)": 8.95, "r²SCAN-D4": 8.86, "B2GP-PLYP-D3(BJ)": 9.0, "CCSD(T)": 9.01}, "agreement": "They agree on its sign, and span 0.15 eV (2% of ωB97M-V's).", "of_which_eV": {"zero-point": -0.11, "spin–orbit": 0.0}}]}], "notes": ["In ωB97M-V the lowest dissociative ionisation here is e⁻ + Y(NH2)3 → Y(NH2)2⁺ + NH2 + 2 e⁻, at 9.66 eV. It's the lowest in the other methods too.", "In ωB97M-V the lowest dissociative attachment here is e⁻ + Y(NH2)3 → Y(NH2)2⁻ + NH2, at 3.49 eV. It's the lowest in the other methods too."]}, "structures": [{"species": "Y(NH2)3", "spin": "singlet", "in_ωB97X-D3(BJ)": {"parts": [{"part": "Y", "count": 1, "Hirshfeld_charge_e": 0.9}, {"part": "NH2", "count": 3, "distances_Å": {"Y–N": 2.161}, "Hirshfeld_charge_e": -0.3}], "angles_degrees": {"N–Y–N": [120]}, "zero_point_energy_eV": 1.965, "atoms_Å": "Y 0.000 0.000 0.000; N 1.580 0.540 -1.371; H 2.578 0.475 -1.203; H 1.479 0.908 -2.310; N 0.485 -0.768 1.961; H 1.409 -0.928 2.346; H -0.170 -1.043 2.683; N -2.066 0.230 -0.590; H -2.889 0.003 -0.044; H -2.408 0.591 -1.474"}}, {"species": "Y(NH2)3⁺", "spin": "doublet", "⟨S²⟩_in_ωB97M-V": 0.77, "starts_relaxed": {"by the learned potential": 28, "by DFT": 2}, "in_ωB97X-D3(BJ)": {"parts": [{"part": "Y", "count": 1, "Hirshfeld_charge_e": 1.15, "Hirshfeld_spin": -0.02}, {"part": "NH2", "count": 1, "distances_Å": {"Y–N": 2.075}, "Hirshfeld_charge_e": -0.19, "Hirshfeld_spin": 0.0}, {"part": "NH2", "count": 1, "distances_Å": {"Y–N": 2.191}, "Hirshfeld_charge_e": 0.01, "Hirshfeld_spin": 0.49}, {"part": "NH2", "count": 1, "distances_Å": {"Y–N": 2.209}, "Hirshfeld_charge_e": 0.03, "Hirshfeld_spin": 0.53}], "angles_degrees": {"N–Y–N": [72, 108]}, "zero_point_energy_eV": 1.986, "atoms_Å": "Y 0.000 0.000 0.000; N 0.982 1.828 0.022; H 0.744 2.662 -0.505; H 1.747 2.088 0.636; N -0.254 -0.656 2.075; H -0.124 -0.014 2.854; H -0.725 -1.476 2.448; N -2.103 0.341 0.582; H -2.852 -0.330 0.734; H -2.391 1.210 1.026"}}, {"species": "Y(NH2)3⁻", "spin": "doublet", "⟨S²⟩_in_ωB97M-V": 0.75, "starts_relaxed": {"by the learned potential": 28, "by DFT": 2}, "in_ωB97X-D3(BJ)": {"parts": [{"part": "Y", "count": 1, "Hirshfeld_charge_e": 0.12, "Hirshfeld_spin": 0.91}, {"part": "NH2", "count": 3, "distances_Å": {"Y–N": 2.194}, "Hirshfeld_charge_e": -0.37, "Hirshfeld_spin": 0.03}], "angles_degrees": {"N–Y–N": [110]}, "zero_point_energy_eV": 1.9, "atoms_Å": "Y 0.000 0.000 0.000; N 1.484 1.138 -1.148; H 2.281 1.643 -0.779; H 1.533 1.210 -2.158; N 0.483 0.080 2.139; H 1.324 -0.272 2.583; H -0.116 0.427 2.878; N -2.009 0.812 -0.346; H -2.881 0.428 0.001; H -2.249 1.604 -0.930"}}], "run_times": ["ωB97X-D3(BJ) relaxations of a neutral species, with its vibrations, and its single points in four functionals and with spin–orbit coupling, and its ions at that structure, its Hartree–Fock orbitals and its dipole in small fields, in PySCF, 3 runs (3 to 10 atoms): 36 to 656 s each on 4 vCPUs (AMD EPYC).", "CCSD(T) in a quadruple-zeta basis, in PySCF, 8 runs (7 to 10 atoms): 40 to 883 s each on 8 vCPUs (AMD EPYC).", "search over the ions' shapes, conformers and spins, with the learned potential OrbMol-v2, 3 runs (3 to 10 atoms): 16 to 57 s each on 4 vCPUs (AMD EPYC).", "ωB97X-D3(BJ) relaxations of a cation, with its vibrations, and its single points in four functionals and with spin–orbit coupling, in PySCF, 3 runs (3 to 10 atoms): 22 to 747 s each on 4 vCPUs (AMD EPYC).", "ωB97X-D3(BJ) relaxations of an anion, with its vibrations, and its single points in four functionals and with spin–orbit coupling, in PySCF, 3 runs (3 to 10 atoms): 26 to 862 s each on 4 vCPUs (AMD EPYC).", "CCSD(T) in a quadruple-zeta basis, in PySCF, 3 runs (3 atoms): 9 to 10 s each on 4 vCPUs (AMD EPYC)."]}